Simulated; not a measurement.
{"formula": "BiMgCoO5", "space_group": "P2_1/c", "property": "effective masses", "method": {"name": "r²SCAN+U without spin–orbit coupling or phonons, as the bare bands' conductivity masses, averaged over each edge's carriers at 300 K", "program": "The DFT code and BoltzTraP2 26.3.1"}, "notes": ["A carrier's mass is the harmonic mean over directions.", "The distance to the next band is the least at one k-point, among the states within 0.1 eV of the edge.", "Spin–orbit coupling on its heavy atoms can change the masses markedly.", "The moments are held in their order, which a real crystal may have lost at 300 K. Another order, even of nearly the same energy, can halve or double a heavy mass.", "These masses can depend strongly on the U, and with the same U two codes differed by a quarter in one of our tests. Real carriers in such a crystal may hop as small polarons, which are left out.", "Coordinates of k are in the reciprocal axes of the conventional cell.", "The remaining notes are on the crystal's structure and ground state.", "In our tests on oxides, the gap in r²SCAN with a U missed measured ones by 0.5 eV on average, and was about as often too wide as too narrow.", "r²SCAN+U can choose the wrong magnetic order, or give one to a crystal that really has none."], "caution": "Some of these results are doubtful; see the notes after them.", "values": {"electron_mass_mₑ": 0.76, "electron_masses_by_direction_mₑ": {"at 4° from [101]": 0.68, "along b": 0.72, "at 21° from a": 0.94}, "electron_density_of_states_mass_mₑ": 0.71, "effective_density_of_conduction_states_at_300_K_per_cm3": 1.5e+19, "conduction_bottom_at": "Γ", "distance_to_the_next_conduction_band_of_its_spin_eV": 0.37, "hole_mass_mₑ": 4.6, "hole_masses_by_direction_mₑ": {"along b": 2.5, "at 4° from c": 5.9, "at 4° from the normal to the bc plane": 13}, "hole_density_of_states_mass_mₑ": 7.1, "effective_density_of_valence_states_at_300_K_per_cm3": 4.7e+20, "valence_top_at": "zone-boundary point k = (0.5, 0, −0.5)", "distance_to_the_next_valence_band_of_its_spin_eV": 0.17}, "structure": {"cell": {"a": 5.273, "b": 10.361, "c": 8.253, "beta": 110.11}, "sites": [["Bi", "4e", 0.0328, 0.1061, 0.1564], ["Mg", "4e", 0.463, 0.0894, 0.8323], ["Co", "4e", 0.137, 0.6162, 0.948], ["O", "4e", 0.1844, 0.2084, 0.6865], ["O", "4e", 0.1574, 0.5534, 0.1629], ["O", "4e", 0.2428, 0.042, 0.9908], ["O", "4e", 0.3025, 0.5338, 0.8118], ["O", "4e", 0.2925, 0.718, 0.5022]], "relaxed_in": "r²SCAN+U (U = 2.3 eV on Co)", "starting_structure": "a calculated one from the Materials Project"}, "ground_state": {"method": "r²SCAN+U", "program": "dft", "energy_above_hull_meV_per_atom": 121, "magnetic_order": "antiferromagnetic", "kind_of_order_is_decided_in_this_method": false}, "notes_on_the_results": {"notes": ["The gap of these bands, 1.18 eV, is well under HSE06's, 2.22, but HSE06 can overstate the gaps of such compounds, so either may be the nearer."], "on_the_method": {"known_error": "We have no test on magnets or on bands as narrow as its holes', whose masses depend strongly on the functional and the U, and whose real carriers often hop as small polarons."}}, "run_times": {"this_property": ["r²SCAN+U single point with band energies, 5 runs (32 atoms, 108 k-points, spin-polarised): from 79 s (bands at 74 k-points) to 3.0 min (bands at 320 k-points) on 16 vCPUs (AMD EPYC), summing to 12 min.", "BoltzTraP2, band interpolation and Boltzmann transport (32 atoms, 10 bands, 597 irreducible k-points): 9 s on 4 vCPUs (AMD EPYC).", "Together these used 3.1 vCPU-hours."]}}